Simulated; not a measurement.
{"formula": "RhAu3Zn6", "space_group": "P2_1/m", "property": "orbital make-up of the electronic states", "method": {"name": "r²SCAN, with Löwdin's projections of the states", "program": "our DFT code", "known_error": "In our tests on 61 crystals, our DFT code and VASP agreed within 0.05 eV on a centre and 1 point on a share nine times in ten, but another choice of orbitals often changes a share by 10 to 60% of itself, and typically moves a centre by 0.1 eV, or by 0.3 for an early metal's d and 0.7 for a metal's p."}, "notes": ["Our DFT code projects the states on free atoms' orbitals, made orthogonal by Löwdin's method, and our own script averages over energy, so counts and shares are approximate.", "A shell's centre is the mean energy of the middle 80% of its filled states, over all its element's atoms, and its marks are the means around their 10% and 90% points. Its count includes its share of the bonds, so a formally empty shell has one too.", "In our tests against measurement (in arXiv:1505.05245 and arXiv:2007.11150), r²SCAN put the d states of Zn and Cd 1.6 to 3.2 eV too high.", "Energies are from the Fermi level, and states are counted down to −12 eV, or −17 for Zn 3d. A shell may have gaps between its marks, so its centre is a mean and needn't be a level. Weight in a distant band can pull a mark far out, and the centre too.", "Densities of states are of both spins, and are converged to about 5%, except beside narrow peaks and in dips. Those at the Fermi level are averaged over about 0.1 eV, so beside a steep edge they take in its tail.", "These states are calculated without spin–orbit coupling, which would split Au 5d."], "caution": "Some of these results are doubtful; see the notes after them.", "structure": {"cell": {"a": 8.058, "b": 4.105, "c": 9.144, "beta": 98.03}, "sites": [["Rh", "2e", 0.0509, 0.25, 0.3796], ["Au", "2e", 0.2478, 0.25, 0.0222], ["Au", "2e", 0.4545, 0.25, 0.5996], ["Au", "2e", 0.6625, 0.25, 0.2084], ["Zn", "2e", 0.1396, 0.25, 0.6731], ["Zn", "2e", 0.3485, 0.25, 0.3084], ["Zn", "2e", 0.5405, 0.25, 0.902], ["Zn", "2e", 0.7763, 0.25, 0.5049], ["Zn", "2e", 0.8622, 0.25, 0.7928], ["Zn", "2e", 0.9443, 0.25, 0.0974]], "relaxed_in": "r²SCAN", "starting_structure": "a calculated one from the Alexandria database"}, "values": {"filled_shells": {"Rh 4d": {"electrons_per_atom": 8.9, "centre_eV": -2.41, "lower_mark_eV": -4.9, "upper_mark_eV": -1.1}, "Au 5d": {"electrons_per_atom": 9.8, "centre_eV": -5.22, "lower_mark_eV": -7.3, "upper_mark_eV": -3.7}, "Zn 3d": {"electrons_per_atom": 10.0, "centre_eV": -7.78, "lower_mark_eV": -8.3, "upper_mark_eV": -6.9}}, "states_at_the_fermi_level_per_eV_per_atom": 0.26, "mean_states_per_eV_per_atom_in_ranges_from_the_fermi_level": {"−1.5 to 0 eV": 0.34, "−0.3 to 0 eV": 0.24, "0 to 0.3 eV": 0.27, "0 to 1.5 eV": 0.25}, "shares_at_the_fermi_level_percent": {"Rh 4d": 17, "Au 5d": 7, "Zn 3d": 1, "the rest": 75}, "states_at_the_fermi_level_per_eV_per_atom_of_its_element": {"Rh 4d": 0.44, "Au 5d": 0.056, "Zn 3d": 0.006}}, "ground_state": {"method": "r²SCAN", "program": "our DFT code", "energy_above_hull_meV_per_atom": 44, "magnetic_order": "none"}, "notes_on_the_results": {"notes": ["Within 1.5 eV of the Fermi level the density of states, per eV and atom and averaged over about 0.1 eV, is highest (0.53) at the lower end of that range. Within 1.5 eV of the Fermi level it is lowest (0.22) at +1.15 eV.", "The rest of the states lies in shells that aren't named, such as most elements' outer s, or in no orbital, as between the atoms. At the Fermi level it is so large that the named shells are a poor description. Most metals' empty p shells aren't projected on, so their neighbours' counts and shares take in part of that weight.", "The remaining notes are on the crystal's structure and ground state.", "Started from a learned potential's guess instead, DFT relaxes the crystal into another form, with space group P2_1/m and 14.85 Å³ per atom, which is 13 meV per atom lower, and which the energy above the hull doesn't count."]}, "run_times": {"this_property": ["Our DFT code, r²SCAN single point with density of states (20 atoms, 180 k-points, 1,152-point k-mesh for the density of states): 4.1 min on 16 vCPUs (Intel Xeon)."]}}